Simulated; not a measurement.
{"formula": "Sc2Ni", "space_group": "Fd-3m", "property": "plasma frequency and Fermi velocity", "method": {"name": "r²SCAN", "program": "The DFT code and BoltzTraP2 26.3.1", "known_error": "In our tests on 28 metals, its plasma frequencies missed the measured ones by 13% in the median and were mostly too high, most of all in the magnets Fe and FeSn, at 1.7 and 2.6 times the measured."}, "notes": ["BoltzTraP2 interpolated the bands from 56 irreducible k-points. The sums over the Fermi surface are at 300 K, without spin–orbit coupling. The plasma frequency is Drude's, unscreened. All electrons are taken to have one mean free path λ, which isn't calculated. Correlations that make electrons heavier are left out.", "The remaining notes are on the crystal's structure and ground state.", "A real form can lie above another if it is made at high pressure or temperature. DFT can also misrank two forms, as r²SCAN puts rutile above anatase, and hcp Co above bcc."], "caution": "The crystal's structure or ground state is in some doubt; see the notes after the results.", "structure": {"origin_choice": 2, "cell": {"a": 12.063}, "sites": [["Sc", "16c", 0, 0, 0], ["Sc", "48f", 0.4389, 0.125, 0.125], ["Ni", "32e", 0.2097, 0.2097, 0.2097]], "relaxed_in": "r²SCAN", "starting_structure": "a calculated one from the Materials Project"}, "values": {"plasma_frequency_eV": 1.25, "rms_fermi_velocity_1e5_m_per_s": 1.08, "resistivity_times_mean_free_path_1e-16_ohm_m2": 37.9}, "ground_state": {"method": "r²SCAN", "program": "dft", "energy_above_hull_meV_per_atom": 16, "magnetic_order": "none"}, "notes_on_the_results": {"notes": ["On their own k-mesh, these sums have 0.95 states per eV and atom at the Fermi level.", "The remaining notes are on the crystal's structure and ground state.", "The crystal lies 16 meV per atom above another structure of this formula, one built by analogy with a form of Sc₂Pt, in space group Pnma."]}, "run_times": {"this_property": ["r²SCAN single point with band energies, 5 runs (24 atoms, 5×5×5 k-mesh): from 12 s (bands at 16 k-points) to 65 s (bands at 320 k-points) on 16 vCPUs (AMD EPYC), summing to 2.8 min.", "BoltzTraP2, band interpolation and Boltzmann transport, 3 runs (24 atoms, 12 bands): from 4 s (16 irreducible k-points) to 5 s (56 irreducible k-points) on 4 vCPUs (AMD EPYC), summing to 13 s.", "Together these used 46 vCPU-minutes."]}}